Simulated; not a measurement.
{"material": "amorphous SiO₂/largely crystalline HfO₂ with an oxide layer of 50% Bi and 50% Sn, at 3.6×10¹⁴ cations/cm²", "family": "thinner and thicker dipole layers between amorphous silica and largely crystalline hafnia", "design": {"dopant": "Bi", "codopant": "Sn", "share": 50, "cations": 4}, "added_cations_1e14_per_cm2": {"Bi": 1.81, "Sn": 1.81}, "method": "Learned potentials made this structure. NEP89 quenched the two films, and PET-MAD relaxed them, and then, with every mass set to 25 u, melted the middle of the stack at 5000 K, held it at 3200 K for 4.5 ps, cooled it to 1400 K in 9 ps and then to 100 K, and relaxed it. r²SCAN at 500 eV (PAW, Γ point, dipole correction) then relaxed it for up to 12 steps, towards 0.12 eV/Å. Atoms tagged 0 stayed where the potentials put them, and those tagged 2 moved as one body. The undoped stacks' and crystalline oxides' values were calculated beforehand in the DFT code, with the same PAW files. A threshold shift is the vacuum step of a blank, which is the same stack with a layer of HfO₂, less this stack's. The blank's layer has as many cations as this one. What HSE06 adds to the blank is taken from a blank with eight. No cell was tested for whether bonds still join the silica to the hafnia.", "check_against_measurements": "At this dose the method failed its check. With La, Al and Y, mean shifts from the blank were 0.165 V off, where predicting no shift gives 0.166, though the three came out in the measured order. From the stack with no layer, which wasn't the check's zero, they were 0.05 V off. The measured values were interpolated or scaled from other doses, and the other elements and quantities are unchecked at this one. No measured shift was compared for Bi. No measured shift was compared for Sn.", "limits": "There is no silicon channel, gate metal or fixed charge, and the layer was put at the interface by hand. The potentials have no explicit long-range electrostatics. PET-MAD's energies favour large dipoles more than r²SCAN's do, so it probably exaggerates differences between layers. The slab's free faces can set its gap. The melt's height is fixed by an assumed volume for each oxide, which the added thickness mostly repeats.", "note": "This is one small glass. Its step scatters from glass to glass by 0.6 to 1.2 V, depending on the layer, so only the mean of many is a prediction. A state's shares are as the DFT code divides it among the atoms, and another division would give other shares.", "zero_of_the_shifts": "The blank only adds HfO₂ to HfO₂, which should shift nothing, yet its vacuum step lies 0.21 ± 0.05 V from that of the stack with no layer, for an unknown cause. So the zero of these shifts is unsure by about that much, and those from the blank were mostly more negative than the measured ones. This layer's mean shift is negative from the blank and positive from the stack with no layer, so the calculation doesn't show which way it moves a threshold.", "threshold_shift_of_all_cells_V": {"mean": -0.192, "standard_error": 0.061, "cells": 123, "mean_from_the_stack_with_no_layer": 0.01}, "r2SCAN": {"vacuum_step_hafnia_less_silica_eV": -0.95, "slab_gap_eV": 3.189, "highest_filled_state_shares": {"O": 0.95, "Si": 0.0, "Hf": 0.05, "Sn": 0.0, "Bi": 0.0}, "lowest_empty_state_shares": {"O": 0.45, "Si": 0.01, "Hf": 0.05, "Sn": 0.09, "Bi": 0.41}, "threshold_shift_V": -0.902, "largest_force_left_eV_per_angstrom": 0.107, "dopants": {"Bi": {"effective_coordination_number": 2.93, "oxygen_bond_angstrom": 2.111, "share_of_its_oxygens_on_Si": 0.0, "share_of_its_oxygens_on_Hf": 0.8}, "Sn": {"effective_coordination_number": 5.07, "oxygen_bond_angstrom": 2.022, "share_of_its_oxygens_on_Si": 0.55, "share_of_its_oxygens_on_Hf": 0.55}}, "Si_O_Si_bridges": 44, "oxygens_on_one_Si": 8, "O_O_bonds": 0}, "structure_from_the_learned_potentials": {"cell_angstrom": [10.5, 10.5, 28.0], "elements": "O O O O Si O Si O O O O O Si O O Si Si Si O Si Si O O O Si O Si O O Si O O O Si O O O O O Si Si O O Si O O O O O Si Si O O O O O O Si Si O Si O O O Si Si O O Si O O Si O O Hf Hf O O O O O O O O O Hf Hf O Hf O Hf Hf Hf Hf O O Hf O Hf O O O O O O O O Hf Hf O Hf Hf Hf O O O Hf O O O O O O Hf O Hf O O O O O O Hf Hf O O O Hf O O O O Hf Hf O Sn O O Bi O Sn O Bi O O", "tags": "10110000110111101011100100001110110111110001000101110100000011100101001011211212112221121211122221221211121222221122222121121111121221211112221211111111111", "positions_angstrom": [[4.638, 7.709, 10.326], [8.443, 6.073, 7.754], [6.121, 5.505, 12.065], [5.428, 9.821, 11.829], [9.724, 2.888, 8.236], [2.887, 0.908, 7.94], [4.263, 3.494, 6.908], [10.034, 6.24, 5.744], [0.739, 9.432, 9.975], [1.096, 0.333, 12.178], [4.219, 4.968, 6.241], [10.118, 6.622, 10.12], [3.535, 1.786, 9.204], [4.006, 5.204, 10.594], [0.969, 5.402, 12.128], [7.697, 0.242, 5.765], [2.158, 1.583, 11.999], [8.454, 5.959, 6.121], [7.296, 0.983, 11.228], [4.525, 2.193, 13.427], [4.633, 4.858, 12.058], [3.634, 6.554, 8.103], [2.22, 6.694, 5.938], [1.573, 2.919, 12.744], [1.938, 1.7, 6.854], [7.77, 4.581, 5.531], [6.352, 8.117, 6.025], [4.83, 7.526, 5.881], [7.34, 3.438, 10.78], [5.987, 0.261, 10.64], [8.61, 5.08, 12.456], [3.028, 2.708, 6.152], [8.908, 8.811, 8.932], [9.132, 5.728, 9.162], [8.655, 2.882, 7.048], [9.117, 1.957, 9.438], [4.158, 7.852, 12.962], [3.855, 5.291, 13.422], [2.444, 1.906, 10.418], [8.323, 2.156, 10.846], [7.491, 9.409, 8.408], [9.236, 10.458, 5.322], [0.541, 7.594, 7.839], [1.386, 9.43, 11.428], [6.641, 9.567, 5.293], [3.904, 3.24, 8.5], [10.012, 4.357, 8.87], [6.55, 9.7, 9.619], [6.643, 8.289, 7.608], [3.652, 6.561, 9.736], [7.45, 4.934, 11.359], [2.957, 9.409, 11.205], [7.672, 0.173, 7.4], [0.78, 8.05, 12.115], [0.144, 10.117, 7.607], [0.609, 8.67, 5.438], [5.844, 3.1, 6.737], [0.024, 8.908, 8.687], [0.727, 7.261, 6.239], [7.322, 1.73, 5.213], [0.865, 6.668, 11.154], [3.548, 1.105, 12.715], [2.139, 6.881, 10.207], [1.306, 0.767, 5.682], [0.179, 10.134, 5.976], [4.315, 8.656, 11.626], [0.671, 2.4, 7.654], [7.78, 5.792, 10.051], [3.73, 6.478, 6.505], [7.495, 7.1, 5.479], [4.885, 1.158, 9.861], [7.357, 3.101, 6.12], [4.653, 6.615, 16.87], [10.222, 4.024, 17.234], [7.412, 7.159, 22.359], [1.058, 3.947, 18.74], [3.618, 8.834, 15.637], [8.559, 1.91, 22.786], [2.644, 0.593, 17.881], [8.886, 3.661, 20.974], [9.171, 6.602, 14.635], [2.58, 4.303, 16.25], [3.309, 5.406, 22.784], [0.912, 3.657, 20.781], [0.872, 8.909, 22.739], [0.922, 10.436, 18.653], [9.829, 2.102, 16.766], [8.561, 8.908, 22.787], [3.959, 4.916, 17.684], [6.16, 3.662, 20.774], [3.872, 9.535, 17.422], [6.375, 2.113, 16.064], [0.821, 7.152, 18.675], [7.412, 3.659, 22.36], [3.315, 8.913, 22.783], [6.119, 8.911, 22.728], [4.751, 8.912, 21.253], [4.837, 8.654, 18.914], [10.003, 8.91, 21.264], [3.314, 1.91, 22.783], [8.173, 9.111, 15.212], [3.631, 3.659, 20.966], [2.172, 6.488, 14.821], [4.774, 3.252, 12.211], [2.057, 8.702, 18.135], [3.635, 7.16, 20.974], [7.869, 1.008, 16.994], [4.751, 1.911, 21.253], [7.414, 0.158, 22.36], [0.87, 1.911, 22.741], [10.002, 1.91, 21.266], [2.164, 3.658, 22.364], [3.117, 2.179, 16.623], [9.412, 2.296, 12.023], [8.884, 7.163, 20.968], [6.114, 5.41, 22.731], [2.164, 7.159, 22.364], [6.161, 7.158, 20.772], [0.913, 7.162, 20.78], [2.227, 5.669, 18.558], [3.634, 0.162, 20.967], [10.253, 5.48, 19.239], [0.149, 4.32, 14.574], [2.169, 0.159, 22.365], [10.167, 8.875, 19.132], [6.17, 7.062, 18.494], [1.165, 2.007, 16.058], [10.281, 10.463, 16.99], [2.897, 3.119, 18.416], [0.867, 5.414, 22.732], [5.076, 5.456, 19.2], [8.557, 5.412, 22.783], [4.748, 5.409, 21.255], [2.187, 4.398, 14.359], [6.118, 1.912, 22.727], [4.834, 0.804, 16.637], [7.535, 5.924, 17.415], [8.908, 5.258, 16.257], [7.423, 8.572, 18.268], [8.887, 0.159, 20.974], [0.913, 0.158, 20.784], [6.162, 0.159, 20.774], [8.449, 9.602, 17.048], [9.998, 5.413, 21.259], [3.551, 2.77, 14.599], [4.217, 7.133, 14.811], [0.019, 1.927, 18.797], [10.391, 6.891, 16.866], [0.517, 7.767, 15.042], [8.18, 3.3, 15.886], [10.204, 3.933, 12.708], [5.107, 3.421, 16.82], [7.635, 7.774, 13.675], [5.916, 1.813, 14.15], [6.203, 6.888, 14.77]]}, "structure_after_r2SCAN": {"cell_angstrom": [10.5, 10.5, 28.0], "elements": "O O O O Si O Si O O O O O Si O O Si Si Si O Si Si O O O Si O Si O O Si O O O Si O O O O O Si Si O O Si O O O O O Si Si O O O O O O Si Si O Si O O O Si Si O O Si O O Si O O Hf Hf O O O O O O O O O Hf Hf O Hf O Hf Hf Hf Hf O O Hf O Hf O O O O O O O O Hf Hf O Hf Hf Hf O O O Hf O O O O O O Hf O Hf O O O O O O Hf Hf O O O Hf O O O O Hf Hf O Sn O O Bi O Sn O Bi O O", "tags": "10110000110111101011100100001110110111110001000101110100000011100101001011211212112221121211122221221211121222221122222121121111121221211112221211111111111", "positions_angstrom": [[4.647, 7.731, 10.316], [8.443, 6.073, 7.754], [6.139, 5.53, 12.073], [5.442, 9.831, 11.829], [9.724, 2.888, 8.236], [2.887, 0.908, 7.94], [4.263, 3.494, 6.908], [10.034, 6.24, 5.744], [0.746, 9.444, 9.968], [1.108, 0.353, 12.169], [4.219, 4.968, 6.241], [10.137, 6.637, 10.106], [3.533, 1.788, 9.204], [4.024, 5.226, 10.603], [0.971, 5.422, 12.119], [7.697, 0.242, 5.765], [2.173, 1.604, 12.001], [8.454, 5.959, 6.121], [7.286, 1.022, 11.228], [4.544, 2.22, 13.433], [4.651, 4.884, 12.07], [3.634, 6.554, 8.103], [2.22, 6.694, 5.938], [1.587, 2.938, 12.741], [1.938, 1.7, 6.854], [7.77, 4.581, 5.531], [6.352, 8.117, 6.025], [4.83, 7.526, 5.881], [7.356, 3.477, 10.762], [5.989, 0.278, 10.642], [8.632, 5.103, 12.45], [3.028, 2.708, 6.152], [8.907, 8.808, 8.932], [9.142, 5.738, 9.162], [8.655, 2.882, 7.048], [9.122, 1.967, 9.446], [4.153, 7.861, 12.951], [3.881, 5.311, 13.442], [2.448, 1.921, 10.416], [8.323, 2.186, 10.851], [7.491, 9.409, 8.408], [9.236, 10.458, 5.322], [0.541, 7.594, 7.839], [1.398, 9.45, 11.42], [6.641, 9.567, 5.293], [3.904, 3.24, 8.5], [10.012, 4.357, 8.87], [6.561, 9.724, 9.618], [6.643, 8.289, 7.608], [3.665, 6.575, 9.738], [7.466, 4.968, 11.359], [2.969, 9.432, 11.199], [7.672, 0.173, 7.4], [0.792, 8.071, 12.104], [0.144, 10.117, 7.607], [0.609, 8.67, 5.438], [5.844, 3.1, 6.737], [0.024, 8.908, 8.687], [0.727, 7.261, 6.239], [7.322, 1.73, 5.213], [0.878, 6.687, 11.148], [3.563, 1.133, 12.72], [2.154, 6.9, 10.207], [1.306, 0.767, 5.682], [0.179, 10.134, 5.976], [4.325, 8.672, 11.621], [0.671, 2.4, 7.654], [7.795, 5.834, 10.056], [3.73, 6.478, 6.505], [7.495, 7.1, 5.479], [4.882, 1.162, 9.858], [7.357, 3.101, 6.12], [4.669, 6.658, 16.863], [10.254, 4.072, 17.253], [7.459, 7.234, 22.379], [1.088, 4.002, 18.764], [3.594, 8.872, 15.625], [8.607, 1.985, 22.807], [2.695, 0.641, 17.891], [8.933, 3.736, 20.994], [9.209, 6.618, 14.638], [2.644, 4.357, 16.257], [3.356, 5.481, 22.804], [0.959, 3.732, 20.801], [0.92, 8.984, 22.759], [0.977, 10.509, 18.676], [9.884, 2.158, 16.739], [8.608, 8.983, 22.807], [4.001, 4.96, 17.714], [6.207, 3.737, 20.794], [3.891, 9.57, 17.418], [6.409, 2.14, 16.07], [0.865, 7.21, 18.697], [7.459, 3.735, 22.38], [3.362, 8.988, 22.803], [6.166, 8.986, 22.748], [4.798, 8.987, 21.274], [4.867, 8.718, 18.914], [10.05, 8.985, 21.285], [3.362, 1.985, 22.803], [8.332, 9.116, 15.253], [3.678, 3.735, 20.986], [2.177, 6.512, 14.815], [4.79, 3.277, 12.216], [2.095, 8.76, 18.16], [3.683, 7.235, 20.994], [7.924, 1.025, 16.949], [4.798, 1.987, 21.273], [7.462, 0.233, 22.38], [0.918, 1.986, 22.762], [10.05, 1.986, 21.286], [2.212, 3.733, 22.384], [3.174, 2.223, 16.643], [9.403, 2.331, 12.038], [8.931, 7.238, 20.988], [6.162, 5.486, 22.751], [2.212, 7.235, 22.384], [6.209, 7.233, 20.792], [0.961, 7.238, 20.8], [2.259, 5.725, 18.56], [3.682, 0.238, 20.987], [10.292, 5.547, 19.253], [0.157, 4.319, 14.587], [2.216, 0.234, 22.385], [10.19, 8.952, 19.127], [6.203, 7.132, 18.519], [1.227, 2.076, 16.041], [10.366, 10.553, 17.001], [2.926, 3.178, 18.424], [0.914, 5.489, 22.752], [5.115, 5.525, 19.218], [8.604, 5.488, 22.803], [4.796, 5.484, 21.276], [2.202, 4.422, 14.391], [6.166, 1.988, 22.747], [4.878, 0.83, 16.638], [7.574, 5.981, 17.44], [8.941, 5.301, 16.29], [7.431, 8.646, 18.254], [8.935, 0.235, 20.994], [0.96, 0.234, 20.804], [6.21, 0.234, 20.794], [8.557, 9.637, 17.094], [10.046, 5.488, 21.279], [3.576, 2.799, 14.604], [4.218, 7.176, 14.813], [0.074, 1.991, 18.804], [10.427, 6.962, 16.882], [0.537, 7.815, 15.044], [8.199, 3.362, 15.9], [10.221, 3.96, 12.718], [5.14, 3.442, 16.838], [7.696, 7.831, 13.703], [5.936, 1.837, 14.155], [6.216, 7.031, 14.798]]}, "run_times": ["melt and quench of 2 cells with the learned potential PET-MAD, 64 runs (155 atoms): 1,879 to 5,284 s each on 4 vCPUs (AMD EPYC, Intel Xeon).", "r²SCAN relaxation, 128 runs (155 atoms): 81 to 1,087 s each on 16 vCPUs (AMD EPYC, Intel Xeon).", "HSE06 single point, 4 runs (155 atoms): 502 to 830 s each on 16 vCPUs (AMD EPYC, Intel Xeon)."]}